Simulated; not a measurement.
{"formula": "NaCdBi", "space_group": "P6_3mc", "property": "Bader charges", "method": {"name": "r²SCAN+rVV10, with Bader's analysis of the density", "program": "our DFT code", "known_error": "In our tests on over 100 crystals, our DFT code's and VASP's mean charges of an element differed by 0.01 e in the median, and by about 0.3 e at most, in perchlorates, where our DFT code's match a calculation with all the electrons."}, "notes": ["A Bader charge is not an oxidation state: in a salt it's usually smaller, and in an alloy it also counts how the atoms share the space.", "Our own script averages the atoms' charges, and gives any maximum of the density on a bond between two like atoms of a non-metal or metalloid to those atoms.", "Electrons between the atoms, as in an electride, count as an atom's unless the density has a maximum there.", "The values leave out spin–orbit coupling."], "caution": "The crystal's structure or ground state is in some doubt; see the notes after the results.", "values": {"mean_charges_e": {"Na": 0.83, "Cd": 0.06, "Bi": -0.89}, "mean_basin_volumes_Å3": {"Na": 10.1, "Cd": 27.7, "Bi": 44.6}}, "structure": {"cell": {"a": 4.922, "c": 7.859}, "sites": [["Na", "2a", 0, 0, 0], ["Cd", "2b", "1/3", "2/3", 0.1852], ["Bi", "2b", "1/3", "2/3", 0.7959]], "relaxed_in": "r²SCAN+rVV10", "starting_structure": "a calculated one from the Open Quantum Materials Database"}, "ground_state": {"method": "r²SCAN+rVV10", "program": "our DFT code", "energy_above_hull_meV_per_atom": 0, "magnetic_order": "none"}, "notes_on_the_results": {"notes": ["The remaining notes are on the crystal's structure and ground state.", "An estimate puts this formula's other structure higher. It rests on a stored DFT result in our DFT code's r²SCAN, shifted by a fit to the scale of our DFT code's r²SCAN+rVV10. Only the shift depends on a structure that a learned potential relaxed.", "The ground state's bands, in r²SCAN+rVV10, touch or overlap only slightly, and that functional can close a real gap."]}, "run_times": {"this_property": ["Our DFT code, r²SCAN+rVV10 single point with Bader charges (6 atoms, 700 k-points): 28 s on 4 vCPUs (Intel Xeon)."]}}